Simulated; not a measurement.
{"formula": "CsFeF3", "space_group": "C2/c", "property": "band gap and magnetic moments under pressure", "method": {"name": "r²SCAN+U (U = 2.5 eV on Fe), from cells of slightly less and more volume with the shape and atoms relaxed, at 0 K", "program": "dft", "known_error": "In our tests of r²SCAN on nine mostly stiff crystals without moments, the gap's dE/d ln V was on average 1.0 eV from the measured one and its dE/dP 7 meV per GPa, though a soft crystal's error per GPa can be many times that, and those tests say nothing of a magnet's slopes."}, "notes": ["The remaining notes are on the crystal's structure and ground state.", "In our tests on five chlorides and bromides, the gap in r²SCAN with a U was up to 1.5 eV too narrow. We have tested no fluoride, whose gap may be several eV too narrow.", "r²SCAN+U can choose the wrong magnetic order, or give one to a crystal that really has none.", "With a U, an order of the d orbitals can distort a crystal far more than it really does."], "caution": "Some of these results are doubtful; see the notes after them.", "values": {"gap_slope_with_pressure_meV_per_GPa": -11.7, "gap_slope_with_log_volume_eV": 0.67, "least_direct_gap_slope_with_log_volume_eV": 0.55, "log_moment_slope_with_log_volume": 0.04, "hydrostatic_bulk_modulus_GPa": 57.0}, "structure": {"cell": {"a": 6.135, "b": 10.73, "c": 14.889, "beta": 90.57}, "sites": [["Cs", "4e", 0, 0.0062, 0.25], ["Cs", "8f", 0.0036, 0.3315, 0.5962], ["Fe", "4a", 0, 0, 0], ["Fe", "8f", 0.0025, 0.3375, 0.1522], ["F", "4e", 0, 0.4827, 0.25], ["F", "8f", 0.0031, 0.1682, 0.0777], ["F", "8f", 0.2144, 0.2673, 0.2443], ["F", "8f", 0.2371, 0.0791, 0.9249], ["F", "8f", 0.2391, 0.4151, 0.419]], "relaxed_in": "r²SCAN+U (U = 2.5 eV on Fe)", "starting_structure": "a measured one from the Crystallography Open Database"}, "ground_state": {"method": "r²SCAN+U", "program": "dft", "energy_above_hull_meV_per_atom": 0, "band_gap_eV": 3.35, "magnetic_order": "ferrimagnetic"}, "notes_on_the_results": {"notes": ["With 2% less and more volume (steps of 0.02 in ln V), and the shape and atoms relaxed, in the same magnetic order, the pressure changes by +1.21 and −1.08 GPa, which is a bulk modulus of 57.0 GPa. Each 1% of volume changes a by 0.34%, b by 0.33% and c by 0.33%, and the angles too.", "The r²SCAN+U gap changes by −16 meV when squeezed and by +11 meV when stretched, so dE/d ln V is 0.67 eV and dE/dP is −11.7 meV per GPa.", "The least direct gap changes by −13 meV when squeezed and by +9 meV when stretched, so its dE/d ln V is 0.55 eV and its dE/dP is −9.7 meV per GPa.", "The integral of the spin density's size, which is 0.79 μB per atom, changes by −0.09% when squeezed and by +0.09% when stretched, so d ln m/d ln V is 0.04. The net moment doesn't change.", "A slope of under 1 eV in the volume is within the method's error, so even its sign is unsure.", "The remaining notes are on the crystal's structure and ground state.", "The crystal's relaxation began in space group P6_3/mmc with 30 atoms in the primitive cell, and didn't keep that symmetry."]}, "run_times": {"this_property": ["r²SCAN+U relaxation in a fixed cell, 7 runs (30 atoms, 80 k-points, spin-polarised): from 70 s (2 steps) to 7.8 min (5 steps) on 16 vCPUs (AMD EPYC), summing to 19 min.", "r²SCAN+U single point with band energies, 3 runs (30 atoms, 80 k-points, bands at 34 k-points, spin-polarised): 51 to 61 s each on 16 vCPUs (AMD EPYC), summing to 2.8 min.", "Together these used 5.8 vCPU-hours."]}}